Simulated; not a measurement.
{"step": "SiH3CH3* → CH3* + SiH3*", "covered_by": "Cl*, 11 in the cell, or 9.9 a nm²", "face": "CoSi₂(111)", "about": "Part of a network of reactions for the thermal atomic layer deposition of CoSi2 on itself. The slab was cut from the crystal at rev-vdW-DF2's lattice (a = 5.349 Å), and is 10.7 Å thick, with its lowest 50% of atoms held and Si outermost. In rev-vdW-DF2 it had the lowest surface energy of 18 endings of 9 low-index faces that aren't polar, each in its smallest cell, at chemical potentials midway between those of the film's equilibria with its two neighbouring solids. In rev-vdW-DF2's tests of this slab with Cl, CO and an adatom, a finer k-mesh than the energies' moved an energy of adsorption by up to 0.02 eV (1.6%), a wider cell (where the site was the same) by 0.01 eV (1.2%), and more held layers by 0.09 eV (7.5%), where the percentages are of those energies' mean size.", "method": "Plane-wave PAW DFT in our DFT code. rev-vdW-DF2 made the structures and vibrations, from starts that learned potentials proposed, and r²SCAN+rVV10, optB88-vdW and RPBE are single points on those structures. optB88-vdW is close kin to rev-vdW-DF2, so their agreement shows little. RPBE has no dispersion, so it binds large fragments too weakly, to the slab and to each other. A star marks what is adsorbed. Energies are electronic, with no zero-point energy unless they say so. PET-MAD ran with D3 dispersion. The slab is Co36Si72, with its lowest 54 atoms held, in a cell of 1.12 nm² by 30 Å, with a dipole correction. Its k-mesh is 2×2 shifted for structures and 3×3 shifted for energies, which are extrapolated from a Gaussian smearing of 0.2 eV. Each energy had a search for lower electronic states. rev-vdW-DF2's also tested for a magnet, and the other methods have spin only where it found one. In a bond or a structure the slab's atoms are marked (s) and the layer's (l), and z is from the slab's highest atom under the layer alone. Atoms count as bonded within 1.22 times the sum of their covalent radii plus 0.1 Å, and hollows of different stacking aren't told apart. Wavenumbers are with the slab held still, so by the reduced mass the stretch of a bond to one of its atoms is too low, by up to about half where that atom is much the lighter. The layer is held still too, so the stretch of a heavy atom's bond to one of its light atoms can be several times too low. The layer's copies are spectators, and whatever the equation names is added to them. Every structure has that same count, which stay whole on the slab but are arranged anew, and its energy is taken against the layer alone, as its own search arranged it, which needn't be the lowest way. What is added can squeeze the spectators into the rest of a small cell, which can cost more than on a wide face at this coverage. Only a metal atom that is added, bare or in a complex, may bond to spectators, and not if one of its ligands is their like. Any other bond to one counts as another species, and so as another step. Whether such a layer would form, or last at a process's temperature, isn't tested here. Each reactant and product is at its lowest found, in a cell of its own with the whole layer. But SiH3CH3* was sought by landing the free molecule, so a lower form may lie behind a barrier. A path may pass through such a form, and the values still count from the given one.", "the_layer_alone_in_rev-vdW-DF2": {"copies_by_their_bonds": {"Cl to 1 Si": 9, "Cl to 1 Co and 1 Si": 2}, "it_rebuilds_the_face": "It moves atoms of the slab by up to about 1.5 Å."}, "search": "The learned potential PET-MAD began 36 scans and 80 guesses with the bonds half made, tried tops in 64 further arrangements of the spectators, and refined the lowest. DFT tried 2 of its lowest paths, and a lower one may exist. Moves between sites, of the spectators too, are taken to be faster than the step.", "known_errors": ["Against 15 barriers of small molecules on Ru, Rh, Ir and NiAl, derived from measurements (three are those of functionals that match molecular beams, one of them RPBE), the mean absolute error was 0.41 eV (46% of the mean size) in rev-vdW-DF2, 0.50 (55%) in r²SCAN+rVV10, 0.35 (39%) in optB88-vdW and 0.16 (18%) in RPBE. On average rev-vdW-DF2 put the 7 from the gas 0.56 eV (77%) too low, the 5 splittings on the surface 0.29 eV (31%) too low and the 3 recombinations 0.28 eV (22%) too high. In rev-vdW-DF2, 29 differences between them of over 0.2 eV (0.87 on average) were 58% off, and 86% had the right sign. So rev-vdW-DF2 missed our pass mark (0.2 eV and 25%, with differences under 50% off and 85% right in sign). RPBE met it. Trends between faces are barely tested. No measured case had a halogen, a precursor or a large ligand, or was on Mo or a silicide.", "That check is of clean faces. Among spectators only two values were checked, water's binding among O on Ru and CO's barrier to burning among O on Rh (with 0.44 of a layer, against the measured 0.5), and the mean absolute error was 0.18 eV (20% of the mean size) in rev-vdW-DF2, 0.33 (37%) in r²SCAN+rVV10, 0.18 (21%) in optB88-vdW and 0.27 (30%) in RPBE. These are too few for a pass.", "A lower arrangement may exist. A fragment that is no step's reactant has seldom had such a start.", "Of 161 random states and tops on covered faces, a search twice as long from another seed found one lower by over 0.1 eV for 29 (18%), by 1.12 eV at most, and only a higher one for 25. It found one for 1 of the 2 that had none.", "In 14 random cases with no spin in the narrower cells, VASP's r²SCAN+rVV10 gave the saddles' heights over their two ends within 0.008 eV of this program's on average (1.0% of their mean size), and 0.04 eV at worst."], "outcome": "On the lowest proposed path DFT found no saddle, and its products relaxed straight back to the reactants. The path may rise further, so the barrier is a lower bound for it. The top is no stationary point: DFT relaxed it with its reacting coordinates held where PET-MAD's path was highest, and with springs on any other bond within the adsorbate that was about to part.", "top_above_the_reactants_eV": {"covered": {"rev-vdW-DF2": 3.51, "r²SCAN+rVV10": 3.51, "optB88-vdW": 3.47}, "clean": {"rev-vdW-DF2": 1.71, "r²SCAN+rVV10": 1.65, "optB88-vdW": 1.8, "RPBE": 1.96}}, "top_above_the_free_molecule_eV": {"covered": {"rev-vdW-DF2": 3.28, "r²SCAN+rVV10": 3.27, "optB88-vdW": 3.14, "signs": "agree"}, "clean": {"rev-vdW-DF2": 1.43, "r²SCAN+rVV10": 1.37, "optB88-vdW": 1.46, "RPBE": 2.1}}, "top_above_the_products_eV": {"covered": {"rev-vdW-DF2": 1.89, "r²SCAN+rVV10": 1.25, "optB88-vdW": 2.06}, "clean": {"rev-vdW-DF2": 2.44, "r²SCAN+rVV10": 2.64, "optB88-vdW": 2.41, "RPBE": 2.41}}, "reaction_energy_eV": {"covered": {"rev-vdW-DF2": 1.62, "r²SCAN+rVV10": 2.26, "optB88-vdW": 1.4, "RPBE": 2.77, "range": "1.37 eV, 68% of their mean size (0.86 eV without RPBE)", "signs": "agree"}, "clean": {"rev-vdW-DF2": -0.74, "r²SCAN+rVV10": -0.99, "optB88-vdW": -0.61, "RPBE": -0.44}}, "rates": {"about": "By transition-state theory, at kT/h over the highest in free energy of the top and the two sides, with no tunnelling, diffusion or count of equivalent paths. Where two fragments meet, a constant is per site, and is to be multiplied by both coverages. The adsorbate's atoms vibrate harmonically on a rigid slab, with imaginary modes and those under 50 cm⁻¹ raised to that, which understates the entropy of what is loosely bound. They leave out the layer's own vibrations and the entropy of its arrangements.", "°C": [200, 300, 400], "forward": {"rev-vdW-DF2_zero_point_change_to_the_top_eV": -0.18, "rev-vdW-DF2_prefactor_over_the_top_at_300_°C_per_s": "1.0e+14", "log10_rate_constant_per_s": {"rev-vdW-DF2": [-21.6, -15.2, -10.7], "r²SCAN+rVV10": [-21.6, -15.2, -10.7], "optB88-vdW": [-21.2, -14.9, -10.4], "RPBE": [-21.0, -14.7, -10.3], "range": [0.6, 0.5, 0.4], "range_without_RPBE": [0.4, 0.3, 0.3]}}, "backward": {"rev-vdW-DF2_zero_point_change_to_the_top_eV": -0.21, "rev-vdW-DF2_prefactor_over_the_top_at_300_°C_per_s": "3.1e+16", "log10_rate_constant_per_s": {"rev-vdW-DF2": [-1.7, 1.7, 4.1], "r²SCAN+rVV10": [5.2, 7.4, 8.9], "optB88-vdW": [-3.5, 0.2, 2.8], "RPBE": [11.2, 12.4, 13.1], "range": [14.7, 12.2, 10.3], "range_without_RPBE": [8.7, 7.2, 6.1]}}, "from_the_gas": {"about": "Of an ideal gas that is trapped at every collision, and then either leaves or takes this step, on 15 sites a nm². It assumes a free way to where the path begins, which may be a ready hole in the layer, so the real chance may be orders of magnitude lower.", "collisions_per_site_and_s_at_10_Pa": [12000.0, 11000.0, 10000.0], "log10_chance_per_collision_if_the_way_in_is_free": {"rev-vdW-DF2": [-34.3, -28.2, -23.8], "r²SCAN+rVV10": [-34.3, -28.1, -23.7], "optB88-vdW": [-32.9, -27.0, -22.8], "RPBE": [-37.4, -30.7, -26.0], "range": [4.5, 3.7, 3.2], "range_without_RPBE": [1.4, 1.2, 1.0]}}}, "in_rev-vdW-DF2": {"apart": {"SiH3CH3*": "it lies clear of the slab", "CH3*": "C to 1 Si", "SiH3*": "Si to 1 Si"}, "along_the_path": {"before": {"eV_against_the_top_on_the_structures_mesh": -3.49, "parting_C1–Si5_Å": 1.88, "bonded": "it lies clear of the slab"}, "top": {"eV_against_the_top_on_the_structures_mesh": 0.0, "parting_C1–Si5_Å": 3.7, "bonded": "it lies clear of the slab"}}, "at_the_top": {"bonds_to_the_slab_Å": "none, and the nearest contact is 4.35 Å", "own_bonds_Å": {"C1–H2": 1.09, "C1–H3": 1.09, "C1–H4": 1.09, "Si5–H6": 1.49, "Si5–H7": 1.49, "Si5–H8": 1.49}, "bader_charge_e": 0.19, "bader_charges_e": {"C1": -0.14, "H2": 0.04, "H3": 0.07, "H4": 0.05, "Si5": 2.07, "H6": -0.64, "H7": -0.62, "H8": -0.63}, "work_function_eV": {"the_layer_alone": 5.8, "with_it": 5.18}, "moment_of_the_cell_μB": 0.19, "wavenumbers_cm-1": "185i 32 43 64 80 82 102 124 197 204 302 306 594 667 897 908 1359 1362 2150 2200 2218 3028 3203 3208", "to_the_nearest_spectators_Å": ["H3–Cl(l) 2.87", "H7–Cl(l) 2.99", "H7–Cl(l) 3.00"], "structure_Å": "C1 0.00 0.00 4.60; H2 0.21 -0.37 5.61; H3 0.22 -0.62 3.74; H4 -0.25 1.05 4.46; Si5 -3.54 -1.08 4.71; H6 -3.98 -0.42 5.97; H7 -4.21 -0.55 3.50; H8 -3.53 -2.57 4.81; Cl(l) 1.06 -2.12 1.44; Cl(l) -5.09 1.44 1.45; Cl(l) -4.19 -1.31 0.60"}}, "notes": ["In RPBE the reactant lies above the free molecule at this structure, so barriers and rates from that state mean little there."], "doubts": ["Some of these results are doubtful; see the notes after them."], "notes_on_the_results": {"doubts": ["SiH3CH3*, with the layer, moves an atom of the slab by about 1.47 Å, so it doesn't simply lie on the face as that was cut.", "CH3*, with the layer, moves an atom of the slab by about 1.39 Å, so it doesn't simply lie on the face as that was cut.", "In rev-vdW-DF2 1 of 3 starts of CH3* didn't stay as they were. The lowest of those moved an atom of the surface by 2.2 Å, 0.86 eV below the given state, which may be short-lived.", "SiH3*, with the layer, moves an atom of the slab by about 1.38 Å, so it doesn't simply lie on the face as that was cut.", "In rev-vdW-DF2 1 of 5 starts of SiH3* didn't stay as they were. The lowest of those moved an atom of the surface by 2.2 Å, 0.64 eV below the given state, which may be short-lived.", "The top, with the layer, moves an atom of the slab by about 1.46 Å, so it doesn't simply lie on the face as that was cut."]}, "run_times": ["a search for a fragment's layers with the learned potential PET-MAD (126 atoms): 2,509 s on 16 vCPUs (AMD EPYC).", "anneals by molecular dynamics, and relaxations with a learned potential, and not DFT (119 atoms): 93 s on one shared H100.", "relaxations with a learned potential, and not DFT (119 atoms): 2 s on one shared H100.", "rev-vdW-DF2 relaxation of a slab in our DFT code, 4 runs (119 atoms): 112 to 124 s each on 16 vCPUs (AMD EPYC).", "rev-vdW-DF2 single point on a slab in our DFT code, with a search for lower electronic states, 4 runs (119 to 127 atoms): 31 to 1,109 s each on 16 vCPUs (AMD EPYC, Intel Xeon).", "a search for a fragment's poses with the learned potential PET-MAD (116 atoms): 363 s on 16 vCPUs (AMD EPYC).", "a search for a step's saddles with the learned potential PET-MAD, 2 runs (116 to 127 atoms): 3,020 to 5,776 s each on 16 vCPUs (AMD EPYC).", "a search for a fragment's poses among spectators with the learned potential PET-MAD (127 atoms): 1,157 s on 16 vCPUs (Intel Xeon).", "rev-vdW-DF2 search for a saddle and its ends in our DFT code, with the learned potential PET-MAD choosing the steps, 2 runs (127 atoms): 1,381 to 1,537 s each on 16 vCPUs (AMD EPYC, Intel Xeon).", "r²SCAN+rVV10 single point on a slab in our DFT code, with a search for lower electronic states (119 atoms): 434 s on 16 vCPUs (Intel Xeon).", "optB88-vdW single point on a slab in our DFT code, with a search for lower electronic states (119 atoms): 130 s on 16 vCPUs (AMD EPYC).", "RPBE single point on a slab in our DFT code, with a search for lower electronic states (119 atoms): 49 s on 16 vCPUs (AMD EPYC).", "r²SCAN+rVV10 single point on a slab in our DFT code, with a search for lower electronic states, 2 runs (127 atoms): 299 to 303 s each on 32 vCPUs (AMD EPYC).", "optB88-vdW single point on a slab in our DFT code, with a search for lower electronic states, 2 runs (127 atoms): 166 to 180 s each on 32 vCPUs (AMD EPYC).", "RPBE single point on a slab in our DFT code, with a search for lower electronic states, 2 runs (127 atoms): 168 to 201 s each on 32 vCPUs (AMD EPYC, Intel Xeon).", "rev-vdW-DF2 force constants of an adsorbate by finite differences in our DFT code, 4 runs (127 atoms): 529 to 2,683 s each on 16 vCPUs (AMD EPYC, Intel Xeon).", "rev-vdW-DF2 single point on a slab in our DFT code, with a search for lower electronic states (127 atoms): 241 s on 32 vCPUs (AMD EPYC)."]}